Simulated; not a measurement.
{"formula": "TlAsP2Se6", "space_group": "P2_1", "property": "electric field gradients and quadrupole couplings", "method": {"name": "r²SCAN+rVV10", "program": "dft", "known_error": "In our tests on 74 crystals, 83 quadrupole couplings of various elements lay typically 10% from the measured ones, and within 25% four times in five, though small ones can be far off."}, "notes": ["The gradients are for atoms at rest. Vzz is the tensor's principal value of largest size. A coupling is the size of eQVzz/h, for the isotope's tabulated quadrupole moment Q (Stone, IAEA, INDC(NDS)-0833, 2021). A site's number counts its element's sites in the structure's order.", "Spin–orbit coupling is left out, which can move the gradients at and beside Tl. In our tests it moved some heavy elements' by next to nothing, and Bi's in Bi₂Se₃ by over half.", "We haven't compared a gradient at Tl with measurement, so the known error doesn't cover it.", "The remaining notes are on the crystal's structure and ground state.", "The gap in r²SCAN+rVV10 is typically 20 to 30% too narrow, by our tests."], "caution": "Some of these results are doubtful; see the notes after them.", "structure": {"cell": {"a": 6.77, "b": 7.935, "c": 9.944, "beta": 90.84}, "sites": [["Tl", "2a", 0.1769, 0, 0.0023], ["As", "2a", 0.35, 0.6834, 0.4864], ["P", "2a", 0.1916, 0.2979, 0.3238], ["P", "2a", 0.3, 0.5083, 0.1916], ["Se", "2a", 0.0792, 0.701, 0.762], ["Se", "2a", 0.0872, 0.7064, 0.2244], ["Se", "2a", 0.1519, 0.427, 0.5247], ["Se", "2a", 0.3437, 0.4102, -0.0046], ["Se", "2a", 0.4144, 0.0906, 0.3308], ["Se", "2a", 0.4276, 0.0747, 0.6879]], "relaxed_in": "r²SCAN+rVV10", "starting_structure": "a guess, made by putting other elements into another crystal's structure, and relaxing or resizing it with learned potentials"}, "values": {"sites": {"Tl": {"Vzz_1e21_V_per_m2": -4.2, "asymmetry": 0.33}, "As": {"Vzz_1e21_V_per_m2": -10.9, "asymmetry": 0.08, "Vzz_axis": "at 53° to its shortest bond (to Se)", "isotope": "75As", "quadrupole_coupling_size_MHz": 82.0, "highest_NQR_line_MHz": 41.0}, "P1": {"Vzz_1e21_V_per_m2": -2.36, "asymmetry": 0.83}, "P2": {"Vzz_1e21_V_per_m2": -2.3, "asymmetry": 0.82}, "Se1": {"Vzz_1e21_V_per_m2": 46.0, "asymmetry": 0.23}, "Se2": {"Vzz_1e21_V_per_m2": 42.2, "asymmetry": 0.23}, "Se3": {"Vzz_1e21_V_per_m2": -51.0, "asymmetry": 0.44}, "Se4": {"Vzz_1e21_V_per_m2": 45.8, "asymmetry": 0.18}, "Se5": {"Vzz_1e21_V_per_m2": -43.9, "asymmetry": 0.66}, "Se6": {"Vzz_1e21_V_per_m2": -45.7, "asymmetry": 0.33}}}, "ground_state": {"method": "r²SCAN+rVV10", "program": "dft", "energy_above_hull_meV_per_atom": 0, "magnetic_order": "none"}, "notes_on_the_results": {"notes": ["Among the atoms of As, Vzz lies along 2 different directions.", "By Löwdin's projections, As's p orbital along the axis of Vzz holds 1.04 electrons, and the two across it 0.86 each on average. These counts move charge from anions to cations, so they compare only between sites with like neighbours, and to about 0.03 electron. In our tests an imbalance of under 0.2 electron followed the gradient poorly.", "Where the asymmetry is near 1, Vzz's sign and axis say little."]}, "run_times": {"this_property": ["r²SCAN+rVV10 single point with electric field gradients (20 atoms, 72 k-points): 39 s on 16 vCPUs (Intel Xeon).", "r²SCAN+rVV10 single point (20 atoms, 72 k-points): 36 s on 16 vCPUs (Intel Xeon).", "Together these used 20 vCPU-minutes."]}}